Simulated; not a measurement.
{"formula": "Rh4GeSb3", "space_group": "Pm", "property": "plasma frequency and Fermi velocity", "method": {"name": "r²SCAN", "program": "The DFT code and BoltzTraP2 26.3.1", "known_error": "In our tests on 28 metals, its plasma frequencies missed the measured ones by 13% in the median and were mostly too high, most of all in the magnets Fe and FeSn, at 1.7 and 2.6 times the measured."}, "notes": ["BoltzTraP2 interpolated the bands from 392 irreducible k-points. The sums over the Fermi surface are at 300 K, without spin–orbit coupling. The plasma frequency is Drude's, unscreened. All electrons are taken to have one mean free path λ, which isn't calculated. Correlations that make electrons heavier are left out."], "values": {"plasma_frequency_eV": 3.19, "rms_fermi_velocity_1e5_m_per_s": 4.27, "resistivity_times_mean_free_path_1e-16_ohm_m2": 23.7, "lowest_plasma_frequency_eV": 2.65, "highest_plasma_frequency_eV": 3.86, "resistivity_times_mean_free_path_along_best_axis_1e-16_ohm_m2": 18.2, "resistivity_times_mean_free_path_along_worst_axis_1e-16_ohm_m2": 31.4}, "structure": {"cell": {"a": 5.843, "b": 3.815, "c": 6.376, "beta": 90.36}, "sites": [["Rh", "1a", 0, 0, 0], ["Rh", "1a", 0.4929, 0, 0.8772], ["Rh", "1b", 0.0078, 0.5, 0.3782], ["Rh", "1b", 0.4929, 0.5, 0.475], ["Ge", "1a", 0.2943, 0, 0.2756], ["Sb", "1a", 0.7978, 0, 0.5898], ["Sb", "1b", 0.1919, 0.5, 0.7746], ["Sb", "1b", 0.6848, 0.5, 0.0985]], "relaxed_in": "r²SCAN", "starting_structure": "a calculated one from the Open Quantum Materials Database"}, "ground_state": {"method": "r²SCAN", "program": "dft", "energy_above_hull_meV_per_atom": 11, "magnetic_order": "none"}, "notes_on_the_results": {"notes": ["The plasma frequency is 3.86 eV along b, 2.94 at 2° from the normal to the ab plane and 2.65 at 2° from a, with a root mean square of 3.19. On their own k-mesh, these sums have 0.38 states per eV and atom at the Fermi level.", "The resistivity times λ is 18.2 × 10⁻¹⁶ Ω m² along b, 25.1 at 4° from c and 31.4 at 4° from the normal to the bc plane, with a harmonic mean of 23.7."]}, "run_times": {"this_property": ["r²SCAN single point with band energies, 3 runs (8 atoms, 320 k-points): from 16 s (bands at 392 k-points) to 21 s (bands at 320 k-points) on 16 vCPUs (AMD EPYC), summing to 56 s.", "BoltzTraP2, band interpolation and Boltzmann transport, 2 runs (8 atoms, 4 bands): 3 s (147 irreducible k-points) and 4 s (392 irreducible k-points) on 4 vCPUs (Intel Xeon).", "Together these used 15 vCPU-minutes."]}}